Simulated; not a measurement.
{"step": "MoF6* → MoF5* + F*", "covered_by": "O*, 12 in the cell, or 10.8 a nm²", "face": "Mo(321)", "about": "Part of a network of reactions for the thermal atomic layer deposition of Mo on itself. The slab was cut from the crystal at rev-vdW-DF2's lattice (a = 3.149 Å), and is 8.2 Å thick, with its lowest 45% of atoms held. It has narrow (110) terraces, between close-packed steps. In rev-vdW-DF2's tests of this slab with Cl, CO and an adatom, a finer k-mesh than the energies' moved an energy of adsorption by up to 0.02 eV (0.9%), a wider cell (where the site was the same) by 0.010 eV (0.5%), and more held layers by 0.007 eV (0.4%), where the percentages are of those energies' mean size.", "method": "Plane-wave PAW DFT in our DFT code. rev-vdW-DF2 made the structures and vibrations, from starts that learned potentials proposed, and r²SCAN+rVV10, optB88-vdW and RPBE are single points on those structures. optB88-vdW is close kin to rev-vdW-DF2, so their agreement shows little. RPBE has no dispersion, so it binds large fragments too weakly, to the slab and to each other. A star marks what is adsorbed. Energies are electronic, with no zero-point energy unless they say so. PET-MAD ran with D3 dispersion. The slab is Mo66, with its lowest 30 atoms held, in a cell of 1.11 nm² by 25 Å, with a dipole correction. Its k-mesh is 2×2 shifted for structures and 3×3 for energies, which are extrapolated from a Gaussian smearing of 0.2 eV. Each energy had a search for lower electronic states. rev-vdW-DF2's also tested for a magnet, and the other methods have spin only where it found one. In a bond or a structure the slab's atoms are marked (s) and the layer's (l), and z is from the slab's highest atom under the layer alone. Atoms count as bonded within 1.22 times the sum of their covalent radii plus 0.1 Å, and hollows of different stacking aren't told apart. Wavenumbers are with the slab held still, so by the reduced mass the stretch of a bond to one of its atoms is too low, by up to about half where that atom is much the lighter. The layer is held still too, so the stretch of a heavy atom's bond to one of its light atoms can be several times too low. The layer's copies are spectators, and whatever the equation names is added to them. Every structure has that same count, which stay whole on the slab but are arranged anew, and its energy is taken against the layer alone, as its own search arranged it, which needn't be the lowest way. What is added can squeeze the spectators into the rest of a small cell, which can cost more than on a wide face at this coverage. Only a metal atom that is added, bare or in a complex, may bond to spectators, and not if one of its ligands is their like. Any other bond to one counts as another species, and so as another step. Whether such a layer would form, or last at a process's temperature, isn't tested here. Each reactant and product is at its lowest found, in a cell of its own with the whole layer. But MoF6* was sought by landing the free molecule, so a lower form may lie behind a barrier. A path may pass through such a form, and the values still count from the given one.", "the_layer_alone_in_rev-vdW-DF2": {"copies_by_their_bonds": {"O to 3 Mo": 12}}, "search": "The learned potential PET-MAD began 18 scans and 40 guesses with the bonds half made, tried tops in 96 further arrangements of the spectators, and refined the lowest. DFT tried 3 of its lowest paths, and a lower one may exist. Moves between sites, of the spectators too, are taken to be faster than the step.", "known_errors": ["Against 15 barriers of small molecules on Ru, Rh, Ir and NiAl, derived from measurements (three are those of functionals that match molecular beams, one of them RPBE), the mean absolute error was 0.41 eV (46% of the mean size) in rev-vdW-DF2, 0.50 (55%) in r²SCAN+rVV10, 0.35 (39%) in optB88-vdW and 0.16 (18%) in RPBE. On average rev-vdW-DF2 put the 7 from the gas 0.56 eV (77%) too low, the 5 splittings on the surface 0.29 eV (31%) too low and the 3 recombinations 0.28 eV (22%) too high. In rev-vdW-DF2, 29 differences between them of over 0.2 eV (0.87 on average) were 58% off, and 86% had the right sign. So rev-vdW-DF2 missed our pass mark (0.2 eV and 25%, with differences under 50% off and 85% right in sign). RPBE met it. Trends between faces are barely tested. No measured case had a halogen, a precursor or a large ligand, or was on Mo or a silicide.", "In all 26 whole reactions that were checked against tabulated enthalpies (of metal halides, carbonyls and RuO₄), all four methods put the way from the gaseous precursor to the film too far uphill, by a mean 1.6 to 1.9 eV a molecule (47% to 57% of the mean size). Their spread doesn't show this error, and how it's shared among the steps is unknown.", "That check is of clean faces. Among spectators only two values were checked, water's binding among O on Ru and CO's barrier to burning among O on Rh (with 0.44 of a layer, against the measured 0.5), and the mean absolute error was 0.18 eV (20% of the mean size) in rev-vdW-DF2, 0.33 (37%) in r²SCAN+rVV10, 0.18 (21%) in optB88-vdW and 0.27 (30%) in RPBE. These are too few for a pass.", "A lower arrangement may exist. A fragment that is no step's reactant has seldom had such a start.", "Of 161 random states and tops on covered faces, a search twice as long from another seed found one lower by over 0.1 eV for 29 (18%), by 1.12 eV at most, and only a higher one for 25. It found one for 1 of the 2 that had none.", "In 14 random cases with no spin in the narrower cells, VASP's r²SCAN+rVV10 gave the saddles' heights over their two ends within 0.008 eV of this program's on average (1.0% of their mean size), and 0.04 eV at worst."], "outcome": "The top is a saddle that was converged on DFT's forces, with a negative curvature along its mode. DFT relaxations from its two sides gave the structures before and after it. Those could stop at 0.05 eV/Å, so either may be a shelf and no true minimum.", "top_above_the_reactants_eV": {"covered": {"rev-vdW-DF2": 0.26, "r²SCAN+rVV10": 0.28, "optB88-vdW": 0.27, "RPBE": 0.29, "range": "0.03 eV, 11% of their mean size (0.02 eV without RPBE)"}}, "top_above_the_free_molecule_eV": {"covered": {"rev-vdW-DF2": -1.36, "r²SCAN+rVV10": -2.0, "optB88-vdW": -1.64, "RPBE": -0.04, "range": "1.96 eV, 156% of their mean size (0.64 eV without RPBE)", "signs": "agree"}}, "entrance": "PET-MAD pressed the molecule through the layer onto the slab and lifted it off in several ways, and DFT relaxed only the highest point of the lowest one or two, with the height of its centre held and springs that keep its bonds from stretching far, which can raise it. A point whose layer then moved by over 0.8 Å is passed over, so the easiest way in may be lower. It lay 3.1 Å from the slab, and at -0.13 eV against the free molecule in rev-vdW-DF2. So no clear barrier over the gas was seen, but the potential may hide one further in.", "rates": {"about": "By transition-state theory, at kT/h over the highest in free energy of the top and the two sides, with no tunnelling, diffusion or count of equivalent paths. Where two fragments meet, a constant is per site, and is to be multiplied by both coverages. The adsorbate's atoms vibrate harmonically on a rigid slab, with imaginary modes and those under 50 cm⁻¹ raised to that, which understates the entropy of what is loosely bound. They leave out the layer's own vibrations and the entropy of its arrangements. The products apart have no energy here, so no rise to them is counted.", "°C": [200, 300, 400], "forward": {"rev-vdW-DF2_zero_point_change_to_the_top_eV": 0.0, "rev-vdW-DF2_prefactor_over_the_top_at_300_°C_per_s": "1.8e+12", "log10_rate_constant_per_s": {"rev-vdW-DF2": [9.4, 9.9, 10.3], "r²SCAN+rVV10": [9.2, 9.7, 10.1], "optB88-vdW": [9.3, 9.8, 10.2], "RPBE": [9.1, 9.6, 10.0], "range": [0.3, 0.3, 0.3], "range_without_RPBE": [0.2, 0.2, 0.2]}}, "from_the_gas": {"about": "Of an ideal gas that is trapped at every collision, and then either leaves or takes this step, on 15 sites a nm². It assumes a free way to where the path begins, which may be a ready hole in the layer, so the real chance may be orders of magnitude lower.", "collisions_per_site_and_s_at_10_Pa": [5600.0, 5100.0, 4700.0], "log10_chance_per_collision_if_the_way_in_is_free": {"rev-vdW-DF2": [0.0, 0.0, 0.0], "r²SCAN+rVV10": [0.0, 0.0, 0.0], "optB88-vdW": [0.0, 0.0, 0.0], "RPBE": [-4.8, -4.7, -4.6], "range": [4.8, 4.7, 4.6], "range_without_RPBE": [0.0, 0.0, 0.0]}}}, "in_rev-vdW-DF2": {"apart": {"MoF6*": "Mo to 1 Mo; F to 2 Mo (×3)"}, "along_the_path": {"before": {"eV_against_the_top_on_the_structures_mesh": -0.25, "parting_Mo1–F5_Å": 2.21, "bonded": "Mo to 1 Mo; F to 2 Mo (×3)"}, "top": {"eV_against_the_top_on_the_structures_mesh": 0.0, "parting_Mo1–F5_Å": 2.86, "bonded": "Mo to 3 Mo; F to 2 Mo (×3)"}, "after": {"eV_against_the_top_on_the_structures_mesh": -0.47, "parting_Mo1–F5_Å": 3.23, "bonded": "Mo to 3 Mo; F to 2 Mo (×2); F to 1 Mo; Mo to a spectator's O"}}, "at_the_top": {"bonds_to_the_slab_Å": {"Mo1–Mo(s)": [2.64, 3.29, 3.41], "F5–Mo(s)": [2.05, 2.13], "F6–Mo(s)": [2.17, 2.43], "F7–Mo(s)": [2.15, 2.19]}, "own_bonds_Å": {"Mo1–F2": 1.84, "Mo1–F3": 1.84, "Mo1–F4": 1.84, "Mo1–F6": 2.1, "Mo1–F7": 2.26}, "bader_charge_e": -1.47, "bader_charges_e": {"Mo1": 2.14, "F2": -0.54, "F3": -0.53, "F4": -0.53, "F5": -0.65, "F6": -0.69, "F7": -0.68}, "work_function_eV": {"the_layer_alone": 5.36, "with_it": 6.3}, "moment_of_the_cell_μB": 0.57, "wavenumbers_cm-1": "59i 74 85 117 138 151 177 182 216 240 249 257 293 310 364 385 405 447 651 675 692", "to_the_nearest_spectators_Å": ["F6–O(l) 2.46", "F5–O(l) 2.78", "F5–O(l) 2.79"], "structure_Å": "Mo1 0.00 0.00 2.13; F2 0.05 -1.73 2.76; F3 1.20 0.49 3.43; F4 -1.48 0.85 2.83; F5 2.75 0.29 1.40; F6 -1.47 -0.90 0.94; F7 0.40 2.15 1.58; Mo(s) -1.60 0.29 -0.87; Mo(s) 0.14 -1.66 -0.71; Mo(s) 1.26 0.95 0.02; Mo(s) 3.04 -1.09 -0.09; Mo(s) -0.85 2.89 -0.06; O(l) -1.41 -3.06 -0.24; O(l) 5.03 -0.90 0.32; O(l) 2.68 2.52 -0.28"}}, "notes": ["On the clean face's lowest proposed path DFT found no saddle, as it only falls towards the products, so there is no top to compare.", "Past the top further bonds part, to give MoF4* + 2 F*, so the path doesn't end at the equation's products."], "doubts": ["Some of these results are doubtful; see the notes after them."], "notes_on_the_results": {"doubts": ["On PET-MAD 6 of 56 starts of MoF6* broke up, so it may split where it reaches the slab, as most of those starts put it in a ready hole in the layer. Its state is only the lowest that stayed whole."]}, "run_times": ["a search for a fragment's layers with the learned potential PET-MAD (92 atoms): 1,956 s on 16 vCPUs (AMD EPYC).", "anneals by molecular dynamics, and relaxations with a learned potential, and not DFT (78 atoms): 146 s on one shared H100.", "relaxations with a learned potential, and not DFT (78 atoms): 1 s on one shared H100.", "rev-vdW-DF2 relaxation of a slab in our DFT code, 5 runs (78 atoms): 87 to 190 s each on 16 vCPUs (AMD EPYC, Intel Xeon).", "rev-vdW-DF2 single point on a slab in our DFT code, with a search for lower electronic states, 3 runs (78 to 85 atoms): 26 to 1,072 s each on 16 vCPUs (AMD EPYC, Intel Xeon).", "a search for a fragment's poses with the learned potential PET-MAD (73 atoms): 2,243 s on 16 vCPUs (Intel Xeon).", "a search for a step's saddles with the learned potential PET-MAD, 2 runs (73 to 85 atoms): 1,289 to 1,644 s each on 16 vCPUs (AMD EPYC, Intel Xeon).", "a search for a fragment's poses among spectators with the learned potential PET-MAD (85 atoms): 1,190 s on 16 vCPUs (Intel Xeon).", "rev-vdW-DF2 search for a saddle and its ends in our DFT code, with the learned potential PET-MAD choosing the steps (85 atoms): 2,191 s on 16 vCPUs (Intel Xeon).", "r²SCAN+rVV10 single point on a slab in our DFT code, with a search for lower electronic states, 2 runs (78 to 85 atoms): 300 to 4,372 s each on 16 vCPUs (AMD EPYC, Intel Xeon).", "optB88-vdW single point on a slab in our DFT code, with a search for lower electronic states, 2 runs (78 to 85 atoms): 74 to 857 s each on 16 vCPUs (AMD EPYC, Intel Xeon).", "RPBE single point on a slab in our DFT code, with a search for lower electronic states, 2 runs (78 to 85 atoms): 58 to 479 s each on 16 vCPUs (AMD EPYC, Intel Xeon).", "rev-vdW-DF2 force constants of an adsorbate by finite differences in our DFT code, 2 runs (85 atoms): 311 to 746 s each on 16 vCPUs (AMD EPYC, Intel Xeon)."]}